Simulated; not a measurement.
{"material": "amorphous SiO₂/largely crystalline HfO₂ with an oxide layer of 75% Ge and 25% In", "family": "dipole layers between amorphous silica and largely crystalline hafnia", "design": {"dopant": "In", "codopant": "Ge", "share": 75}, "added_cations_1e14_per_cm2": {"Ge": 5.44, "In": 1.81}, "method": "Learned potentials made this structure. NEP89 quenched the two films, and PET-MAD relaxed them, and then, with every mass set to 25 u, melted the middle of the stack at 5000 K, held it at 3200 K for 4.5 ps, cooled it to 1400 K in 9 ps and then to 100 K, and relaxed it. r²SCAN at 500 eV (PAW, Γ point, dipole correction) then relaxed it for up to 12 steps, towards 0.12 eV/Å. Atoms tagged 0 stayed where the potentials put them, and those tagged 2 moved as one body. The undoped stacks' and crystalline oxides' values were calculated beforehand in the DFT code, with the same PAW files. A threshold shift is the vacuum step of a blank, which is the same stack with a layer of HfO₂, less this stack's.", "check_against_measurements": "This method missed its check: for six elements, differences between mean shifts were 0.32 V off, where 0.25 was allowed and predicting no change gives 0.44. That supports a large change's direction, and not its size. The other quantities are unchecked. No measured shift was compared for Ge. No measured shift was compared for In.", "limits": "There is no silicon channel, gate metal or fixed charge, and the layer was put at the interface by hand. The potentials have no explicit long-range electrostatics. PET-MAD's energies favour large dipoles more than r²SCAN's do, so it probably exaggerates differences between layers. The slab's free faces can set its gap. The melt's height is fixed by an assumed volume for each oxide, which the added thickness mostly repeats.", "note": "This is one small glass. Its step scatters from glass to glass by 0.6 to 1.2 V, depending on the layer, so only the mean of many is a prediction. A state's shares are as the DFT code divides it among the atoms, and another division would give other shares.", "zero_of_the_shifts": "The blank only adds HfO₂ to HfO₂, which should shift nothing, yet its vacuum step lies 0.26 ± 0.05 V from that of the stack with no layer, for an unknown cause. So the zero of these shifts is unsure by about that much, and those from the blank were mostly more negative than the measured ones. This layer's mean shift is negative from the blank and positive from the stack with no layer, so the calculation doesn't show which way it moves a threshold.", "threshold_shift_of_all_cells_V": {"mean": -0.107, "standard_error": 0.071, "cells": 124, "mean_from_the_stack_with_no_layer": 0.168}, "r2SCAN": {"vacuum_step_hafnia_less_silica_eV": -2.05, "slab_gap_eV": 3.617, "highest_filled_state_shares": {"O": 0.95, "Si": 0.01, "Hf": 0.03, "Ge": 0.01, "In": 0.01}, "lowest_empty_state_shares": {"O": 0.55, "Si": 0.02, "Hf": 0.12, "Ge": 0.22, "In": 0.09}, "threshold_shift_V": 0.53, "largest_force_left_eV_per_angstrom": 0.071, "dopants": {"Ge": {"effective_coordination_number": 4.1, "oxygen_bond_angstrom": 1.762, "share_of_its_oxygens_on_Si": 0.23, "share_of_its_oxygens_on_Hf": 0.59}, "In": {"effective_coordination_number": 4.62, "oxygen_bond_angstrom": 2.104, "share_of_its_oxygens_on_Si": 0.44, "share_of_its_oxygens_on_Hf": 0.44}}, "Si_O_Si_bridges": 43, "oxygens_on_one_Si": 10, "O_O_bonds": 0}, "structure_from_the_learned_potentials": {"cell_angstrom": [10.5, 10.5, 29.0], "elements": "O Si O Si O O O Si O O Si Si O O Si Si O Si O Si O O O O O O Si O O Si Si O Si O O O O O O O O O Si O Si Si Si Si O O O O O O O O Si Si O O O O Si Si O O Si O O O O Si O O Hf O Hf O O O O O O O Hf Hf O Hf O O O O O O O O O O O Hf O Hf O O O Hf Hf O Hf O Hf O O O O Hf O O O O O Hf Hf Hf O Hf O Hf O O O O O Hf Hf O Hf Hf Hf O Hf O Hf O O Ge O O O O O In Ge O O O O Ge In Ge O Ge O Ge O O O", "tags": "10011010111001110001011000111001110010000001100101111000100010110011111012112111111111122212211122222221211122212221212122211111222121122221112211111111111111111111111", "positions_angstrom": [[6.263, 0.432, 17.679], [8.084, 5.656, 6.621], [2.458, 1.23, 7.817], [1.498, 2.116, 11.101], [4.075, 6.028, 9.915], [4.621, 7.228, 5.526], [2.252, 2.944, 9.925], [8.967, 0.831, 7.205], [4.138, 7.153, 12.175], [6.07, 8.295, 10.76], [4.036, 1.714, 13.033], [7.81, 8.662, 6.822], [7.625, 8.585, 8.456], [8.711, 7.111, 10.795], [3.157, 6.26, 11.251], [6.68, 9.333, 9.663], [8.011, 5.58, 8.249], [2.859, 3.557, 5.788], [8.404, 7.239, 6.294], [6.568, 6.242, 14.496], [5.014, 1.647, 7.264], [0.072, 8.018, 12.702], [0.158, 2.842, 11.656], [6.356, 9.006, 6.19], [0.539, 3.223, 7.985], [4.599, 8.04, 7.989], [6.656, 1.562, 11.086], [9.057, 4.593, 10.512], [6.626, 6.852, 12.99], [5.016, 5.669, 5.94], [3.93, 6.607, 8.416], [7.199, 0.075, 10.658], [1.252, 7.383, 9.245], [2.617, 1.975, 12.275], [9.648, 1.973, 6.256], [4.716, 5.544, 7.518], [1.103, 0.682, 10.497], [10.43, 6.488, 8.973], [6.643, 5.344, 5.856], [5.637, 10.237, 8.779], [2.336, 6.854, 8.173], [2.965, 3.714, 7.399], [6.07, 1.26, 8.411], [7.942, 2.418, 11.571], [5.574, 7.878, 12.272], [10.417, 3.417, 6.467], [4.815, 8.59, 6.46], [9.315, 8.316, 11.769], [9.85, 0.458, 8.5], [9.617, 9.529, 10.741], [8.205, 8.99, 12.825], [3.769, 0.492, 14.039], [1.868, 7.118, 10.722], [3.967, 4.629, 5.193], [7.546, 1.38, 7.763], [0.984, 8.976, 9.065], [4.16, 9.47, 14.42], [3.644, 0.997, 6.675], [3.87, 9.921, 6.245], [9.304, 4.615, 6.236], [5.402, 1.57, 12.164], [1.226, 3.705, 5.484], [9.002, 5.964, 9.605], [9.156, 3.505, 11.727], [8.76, 9.914, 6.417], [3.258, 1.998, 5.428], [0.125, 10.182, 9.682], [5.301, 9.116, 13.3], [6.017, 2.199, 9.727], [8.986, 4.07, 13.247], [2.92, 8.385, 14.326], [2.073, 2.758, 8.352], [7.287, 9.968, 15.401], [3.223, 9.104, 21.985], [8.723, 3.649, 18.142], [1.57, 7.846, 16.499], [1.47, 7.989, 22.271], [1.469, 7.383, 19.864], [8.283, 0.057, 19.793], [5.21, 5.386, 19.507], [0.652, 3.063, 14.93], [4.863, 2.47, 20.165], [2.995, 2.408, 18.254], [2.84, 5.421, 15.467], [3.161, 0.936, 19.7], [3.389, 6.579, 19.634], [9.46, 8.585, 15.493], [10.221, 0.076, 23.374], [8.47, 4.174, 23.8], [4.968, 4.173, 23.807], [4.876, 4.015, 16.607], [8.472, 1.368, 23.749], [1.473, 9.428, 23.797], [5.072, 0.004, 19.746], [8.157, 5.412, 19.006], [0.431, 5.644, 14.294], [10.22, 9.104, 21.984], [8.469, 9.426, 23.799], [4.97, 6.616, 23.75], [3.222, 5.324, 23.376], [10.218, 1.326, 21.789], [3.223, 0.073, 23.376], [1.468, 6.618, 23.742], [8.675, 2.577, 19.996], [1.466, 1.369, 23.746], [10.027, 0.942, 19.601], [10.072, 6.555, 19.556], [1.315, 10.435, 19.702], [6.721, 0.074, 23.376], [3.223, 3.854, 21.985], [8.469, 2.738, 22.274], [10.087, 10.467, 17.738], [6.717, 3.855, 21.986], [3.222, 1.327, 21.794], [4.971, 9.425, 23.803], [3.5, 7.128, 15.933], [6.715, 6.578, 21.794], [6.71, 3.007, 18.394], [6.718, 9.105, 21.984], [5.31, 6.794, 15.271], [10.22, 6.576, 21.789], [8.469, 7.989, 22.273], [6.719, 5.323, 23.378], [1.312, 9.456, 17.673], [0.119, 4.702, 18.954], [0.044, 1.369, 16.077], [6.931, 7.932, 17.824], [5.062, 9.238, 18.061], [1.473, 4.176, 23.799], [3.222, 6.577, 21.792], [4.974, 1.368, 23.752], [8.528, 1.842, 16.789], [8.472, 6.615, 23.743], [4.728, 3.701, 18.533], [6.79, 6.744, 19.637], [10.222, 3.852, 21.984], [4.97, 7.987, 22.275], [1.472, 2.738, 22.272], [10.222, 5.324, 23.373], [3.933, 7.393, 17.894], [6.732, 1.269, 19.637], [9.651, 0.616, 14.43], [4.97, 2.737, 22.276], [6.719, 1.329, 21.792], [3.211, 9.955, 18.239], [5.442, 3.499, 15.09], [2.789, 4.79, 18.895], [6.493, 4.622, 14.318], [0.182, 2.486, 17.96], [1.584, 0.211, 16.182], [8.489, 7.675, 20.233], [0.777, 7.691, 14.554], [8.367, 7.698, 16.711], [4.09, 3.101, 13.966], [6.195, 1.93, 15.122], [9.083, 4.376, 16.285], [1.456, 2.493, 20.223], [9.865, 4.342, 14.744], [2.204, 4.344, 13.909], [1.502, 3.509, 18.782], [4.592, 9.285, 15.999], [7.105, 0.995, 16.259], [7.871, 6.6, 15.432], [8.659, 9.713, 14.333], [9.704, 7.428, 17.799], [5.038, 7.886, 20.079], [2.666, 4.965, 12.046]]}, "structure_after_r2SCAN": {"cell_angstrom": [10.5, 10.5, 29.0], "elements": "O Si O Si O O O Si O O Si Si O O Si Si O Si O Si O O O O O O Si O O Si Si O Si O O O O O O O O O Si O Si Si Si Si O O O O O O O O Si Si O O O O Si Si O O Si O O O O Si O O Hf O Hf O O O O O O O Hf Hf O Hf O O O O O O O O O O O Hf O Hf O O O Hf Hf O Hf O Hf O O O O Hf O O O O O Hf Hf Hf O Hf O Hf O O O O O Hf Hf O Hf Hf Hf O Hf O Hf O O Ge O O O O O In Ge O O O O Ge In Ge O Ge O Ge O O O", "tags": "10011010111001110001011000111001110010000001100101111000100010110011111012112111111111122212211122222221211122212221212122211111222121122221112211111111111111111111111", "positions_angstrom": [[6.381, 0.315, 17.461], [8.084, 5.656, 6.621], [2.458, 1.23, 7.817], [1.487, 2.076, 11.085], [4.079, 5.971, 9.881], [4.621, 7.228, 5.526], [2.252, 2.904, 9.924], [8.967, 0.831, 7.205], [4.14, 7.079, 12.116], [6.039, 8.232, 10.628], [4.04, 1.646, 12.971], [7.81, 8.662, 6.822], [7.625, 8.585, 8.456], [8.689, 7.032, 10.753], [3.152, 6.199, 11.2], [6.679, 9.326, 9.63], [8.011, 5.58, 8.249], [2.859, 3.557, 5.788], [8.404, 7.239, 6.294], [6.618, 6.116, 14.227], [5.014, 1.647, 7.264], [0.083, 8.061, 12.581], [0.168, 2.824, 11.639], [6.356, 9.006, 6.19], [0.539, 3.223, 7.985], [4.599, 8.04, 7.989], [6.665, 1.537, 11.061], [9.082, 4.523, 10.417], [6.65, 6.731, 12.736], [5.016, 5.669, 5.94], [3.93, 6.607, 8.416], [7.181, 0.042, 10.656], [1.251, 7.381, 9.237], [2.603, 1.927, 12.258], [9.648, 1.973, 6.256], [4.716, 5.544, 7.518], [1.07, 0.64, 10.517], [10.43, 6.488, 8.973], [6.643, 5.344, 5.856], [5.637, 10.237, 8.779], [2.336, 6.854, 8.173], [2.965, 3.714, 7.399], [6.07, 1.26, 8.411], [7.964, 2.372, 11.536], [5.582, 7.791, 12.126], [10.417, 3.417, 6.467], [4.815, 8.59, 6.46], [9.295, 8.255, 11.662], [9.85, 0.458, 8.5], [9.542, 9.478, 10.64], [8.156, 8.865, 12.695], [3.796, 0.391, 13.927], [1.873, 7.086, 10.705], [3.967, 4.629, 5.193], [7.546, 1.38, 7.763], [0.984, 8.976, 9.065], [4.218, 9.371, 14.259], [3.644, 0.997, 6.675], [3.87, 9.921, 6.245], [9.304, 4.615, 6.236], [5.411, 1.542, 12.124], [1.226, 3.705, 5.484], [9.01, 5.92, 9.566], [9.162, 3.472, 11.649], [8.76, 9.914, 6.417], [3.258, 1.998, 5.428], [0.105, 10.164, 9.666], [5.352, 9.041, 13.138], [6.022, 2.2, 9.719], [8.979, 4.11, 13.13], [2.974, 8.288, 14.165], [2.073, 2.758, 8.352], [7.328, 9.939, 15.149], [3.363, 8.997, 21.717], [8.836, 3.548, 17.934], [1.655, 7.758, 16.321], [1.611, 7.883, 22.003], [1.589, 7.286, 19.61], [8.432, -0.048, 19.527], [5.316, 5.287, 19.293], [0.641, 3.021, 14.749], [4.988, 2.356, 19.909], [3.141, 2.332, 17.976], [2.861, 5.273, 15.388], [3.317, 0.856, 19.436], [3.507, 6.471, 19.386], [9.495, 8.515, 15.309], [10.362, -0.03, 23.106], [8.61, 4.067, 23.532], [5.109, 4.067, 23.539], [5.074, 4.083, 16.427], [8.613, 1.262, 23.48], [1.614, 9.321, 23.529], [5.203, -0.11, 19.533], [8.267, 5.273, 18.833], [0.488, 5.618, 14.144], [10.361, 8.997, 21.716], [8.61, 9.319, 23.531], [5.111, 6.51, 23.482], [3.363, 5.217, 23.108], [10.358, 1.22, 21.521], [3.363, -0.034, 23.108], [1.608, 6.511, 23.474], [8.811, 2.456, 19.759], [1.607, 1.263, 23.478], [10.175, 0.839, 19.347], [10.2, 6.446, 19.286], [1.467, 10.344, 19.447], [6.862, -0.032, 23.108], [3.364, 3.747, 21.717], [8.61, 2.632, 22.006], [10.224, 10.375, 17.488], [6.857, 3.748, 21.718], [3.363, 1.22, 21.526], [5.112, 9.318, 23.535], [3.57, 6.984, 15.735], [6.856, 6.471, 21.526], [6.83, 2.886, 18.165], [6.859, 8.999, 21.716], [5.36, 6.65, 15.017], [10.361, 6.47, 21.521], [8.61, 7.883, 22.005], [6.86, 5.216, 23.11], [1.475, 9.412, 17.415], [0.24, 4.58, 18.746], [0.128, 1.268, 15.819], [7.025, 7.778, 17.556], [5.181, 9.123, 17.842], [1.614, 4.069, 23.531], [3.362, 6.47, 21.524], [5.115, 1.261, 23.484], [8.636, 1.757, 16.543], [8.613, 6.508, 23.475], [4.86, 3.618, 18.307], [6.922, 6.631, 19.387], [10.362, 3.745, 21.716], [5.111, 7.88, 22.007], [1.613, 2.632, 22.004], [10.362, 5.217, 23.105], [4.03, 7.303, 17.667], [6.866, 1.144, 19.388], [9.746, 0.501, 14.181], [5.11, 2.63, 22.008], [6.86, 1.222, 21.524], [3.366, 9.924, 17.961], [5.509, 3.449, 14.912], [2.906, 4.7, 18.642], [6.525, 4.503, 14.021], [0.304, 2.394, 17.699], [1.688, 0.127, 15.894], [8.621, 7.576, 19.962], [0.845, 7.662, 14.384], [8.443, 7.531, 16.439], [4.089, 3.016, 13.915], [6.226, 1.875, 14.97], [9.12, 4.37, 16.128], [1.602, 2.396, 19.954], [9.893, 4.346, 14.594], [2.214, 4.24, 13.799], [1.632, 3.411, 18.506], [4.701, 9.149, 15.803], [7.188, 0.93, 16.044], [7.944, 6.489, 15.115], [8.708, 9.632, 14.132], [9.773, 7.186, 17.501], [5.17, 7.785, 19.818], [2.677, 4.887, 11.962]]}, "run_times": ["melt and quench of 2 cells with the learned potential PET-MAD, 64 runs (167 atoms): 2,345 to 8,513 s each on 4 vCPUs (AMD EPYC, Intel Xeon).", "r²SCAN relaxation, 126 runs (167 atoms): 116 to 744 s each on 16 vCPUs (AMD EPYC, Intel Xeon).", "HSE06 single point, 4 runs (167 atoms): 436 to 985 s each on 16 vCPUs (AMD EPYC, Intel Xeon).", "r²SCAN relaxation (167 atoms): 988 s on 16 vCPUs (Intel Xeon)."]}